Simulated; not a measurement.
{"formula": "NaSc2I6", "space_group": "P-31c", "property": "orbital make-up of the electronic states", "method": {"name": "r²SCAN+rVV10, with Löwdin's projections of the states", "program": "our DFT code", "known_error": "In our tests on 61 crystals, our DFT code and VASP agreed within 0.05 eV on a centre and 1 point on a share nine times in ten, but another choice of orbitals often changes a share by 10 to 60% of itself, and typically moves a centre by 0.1 eV, or by 0.3 for an early metal's d and 0.7 for a metal's p."}, "notes": ["Our DFT code projects the states on free atoms' orbitals, made orthogonal by Löwdin's method, and our own script averages over energy, so counts and shares are approximate.", "A shell's centre is the mean energy of the middle 80% of its filled states, over all its element's atoms, and its marks are the means around their 10% and 90% points. Its count includes its share of the bonds, so a formally empty shell has one too.", "Energies are from the valence-band top, and states are counted down to −17 eV. A shell may have gaps between its marks, so its centre is a mean and needn't be a level. Weight in a distant band can pull a mark far out, and the centre too.", "The shares of the highest filled and the lowest empty state are means over any states that are degenerate with them. Those within 0.3 eV can differ, since a flatter band nearby can outweigh that state.", "The rest of the states lies in shells that aren't named, such as most elements' outer s, or in no orbital, as between the atoms. Most metals' empty p shells aren't projected on, so their neighbours' counts and shares take in part of that weight.", "The d shell of Sc is wide enough to take in part of the neighbours' states, so its weight in the filled states can be too high.", "These states are calculated without spin–orbit coupling, which would split I 5p.", "The remaining notes are on the crystal's structure and ground state.", "Without a U, the gap in r²SCAN+rVV10 of a compound with moments on an open d shell can be several times too narrow.", "r²SCAN+rVV10 can choose the wrong magnetic order, or give one to a crystal that really has none."], "caution": "The crystal's structure or ground state is in some doubt; see the notes after the results.", "values": {"filled_shells": {"Sc 3d": {"electrons_per_atom": 1.8, "centre_eV": null, "lower_mark_eV": null, "upper_mark_eV": -0.1}, "I 5p": {"electrons_per_atom": 5.4, "centre_eV": -3.46, "lower_mark_eV": -4.7, "upper_mark_eV": -2.3}}, "shares_within_0.3_eV_of_the_valence_band_top_percent": {"Sc 3d": 85, "I 5p": 12, "the rest": 3}, "shares_within_0.3_eV_of_the_conduction_band_bottom_percent": {"Sc 3d": 85, "I 5p": 10, "the rest": 5}, "shares_of_the_highest_filled_state_percent": {"Sc 3d": 83, "I 5p": 15, "the rest": 3}, "shares_of_the_lowest_empty_state_percent": {"Sc 3d": 85, "I 5p": 11, "the rest": 4}}, "structure": {"cell": {"a": 7.469, "c": 13.655}, "sites": [["Na", "2c", "1/3", "2/3", 0.25], ["Sc", "2a", 0, 0, 0.25], ["Sc", "2b", 0, 0, 0], ["I", "12i", 0.0154, 0.3248, 0.624]], "relaxed_in": "r²SCAN+rVV10", "starting_structure": "a calculated one from the Alexandria database"}, "ground_state": {"method": "r²SCAN+rVV10", "program": "our DFT code", "energy_above_hull_meV_per_atom": 0, "magnetic_order": "antiferromagnetic"}, "notes_on_the_results": {"notes": ["Part of Sc 3d lies far down, among the s bands, which pull its lower mark down to −7.7 eV, and can pull its centre too, which comes out at −2.95 eV, so neither is given as a value.", "The remaining notes are on the crystal's structure and ground state.", "In its magnetic order, a distortion shifts atoms by up to 0.07 Å, which is averaged out in the structure that is given."]}, "run_times": {"this_property": ["Our DFT code, r²SCAN+rVV10 single point with density of states (18 atoms, 75 k-points, 324-point k-mesh for the density of states, spin-polarised): 6.2 min on 16 vCPUs (Intel Xeon)."]}}